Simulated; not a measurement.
{"formula": "TiCuAu4", "space_group": "Pmmm", "property": "Bader charges", "method": {"name": "r²SCAN, with Bader's analysis of the density", "program": "our DFT code", "known_error": "In our tests on over 100 crystals, our DFT code's and VASP's mean charges of an element differed by 0.01 e in the median, and by about 0.3 e at most, in perchlorates, where our DFT code's match a calculation with all the electrons."}, "notes": ["Sites are numbered by element in the order of the structure's list, and are given only where an element's atoms differ by 0.05 e or more.", "A Bader charge is not an oxidation state: in a salt it's usually smaller, and in an alloy it also counts how the atoms share the space.", "Our own script averages the atoms' charges, and gives any maximum of the density on a bond between two like atoms of a non-metal or metalloid to those atoms.", "Electrons between the atoms, as in an electride, count as an atom's unless the density has a maximum there.", "The values leave out spin–orbit coupling.", "The remaining notes are on the crystal's structure and ground state.", "r²SCAN can give a metal moments that are too large, or that the real one lacks, and can choose the wrong order."], "caution": "The crystal's structure or ground state is in some doubt; see the notes after the results.", "structure": {"cell": {"a": 3.067, "b": 3.608, "c": 8.873}, "sites": [["Ti", "1a", 0, 0, 0], ["Cu", "1h", 0.5, 0.5, 0.5], ["Au", "2q", 0, 0, 0.3443], ["Au", "2t", 0.5, 0.5, 0.1648]], "relaxed_in": "r²SCAN", "starting_structure": "a calculated one from the Open Quantum Materials Database"}, "values": {"mean_charges_e": {"Ti": 1.53, "Cu": 0.4, "Au": -0.48}, "charges_of_unlike_sites_e": {"Au1": -0.3, "Au2": -0.67}, "mean_basin_volumes_Å3": {"Ti": 10.0, "Cu": 11.5, "Au": 19.2}}, "ground_state": {"method": "r²SCAN", "program": "our DFT code", "energy_above_hull_meV_per_atom": 57, "magnetic_order": "antiferromagnetic", "kind_of_order_is_decided_in_this_method": false}, "notes_on_the_results": {"notes": ["The remaining notes are on the crystal's structure and ground state.", "The crystal's relaxation began in space group P4/mmm with 6 atoms in the primitive cell, and didn't keep that symmetry.", "The magnetic order is undecided, since the lowest states are too close to rank with confidence.", "Against the structure on which the magnetic orders were first compared, the lowest one's relaxation strains the crystal by up to 9.4%."]}, "run_times": {"this_property": ["Our DFT code, r²SCAN single point with Bader charges (24 atoms, 256 k-points, spin-polarised): 86 s on 16 vCPUs (AMD EPYC)."]}}